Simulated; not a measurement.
{"formula": "MgCdSe2", "space_group": "R3m", "property": "surface energy and band edges", "of": {"face": "(0 1 -1 8)", "terminations": ["MgCdSe2, with MgCdSe2 at 2.12 Å beneath it as cut", "MgCdSe2, with MgCdSe2 at 2.12 Å beneath it as cut"]}, "method": {"name": "r²SCAN+rVV10 on a slab, with HSE06 for the band edges that are marked so", "program": "dft", "known_error": "In our tests on ten faces, ionisation energies were on average 0.4 eV off in HSE06 and 0.8 in r²SCAN, and up to 1.1 and 1.7 too low (MgO), and seven faces' affinities 0.3 and 0.4 eV off on average, and up to 0.9 and 1.2; the surface energy is untested."}, "notes": ["The cut breaks 3.9 Cd–Se (2.63 to 2.64 Å) and 3.9 Mg–Se (2.56 to 2.58 Å) bonds per nm², for the two new faces together.", "The slab's two sides end in the same planes, but their atoms may lie differently, so its energy and stress are their means, and any pair of numbers has one for each.", "The slab is bare and stoichiometric. A learned potential (PET-OMat) chose its cut and starting positions, from which r²SCAN+rVV10 relaxed it, with its middle held. A reconstruction may have been missed.", "The remaining notes are on the crystal's structure and ground state.", "The gap in r²SCAN+rVV10 is typically 20 to 30% too narrow, by our tests."], "structure": {"cell": {"a": 4.256, "c": 20.802}, "sites": [["Mg", "3a", 0, 0, 0], ["Cd", "3a", 0, 0, 0.4979], ["Se", "3a", 0, 0, 0.3709], ["Se", "3a", 0, 0, 0.8768]], "relaxed_in": "r²SCAN+rVV10", "starting_structure": "a calculated one from the Alexandria database", "slab": {"atoms": 40, "thickness_A": 21.2, "surface_cell": {"a": 4.26, "b": 12.03, "gamma": 90.0}}}, "values": {"mean_surface_energy_J_per_m2": 0.55, "ionisation_energy_eV": [6.15, 6.09], "electron_affinity_eV": [4.3, 4.24], "ionisation_energy_hse06_eV": [6.43, 6.38], "electron_affinity_hse06_eV": [4.12, 4.07], "mean_tensile_surface_stress_averaged_over_directions_N_per_m": 0.2, "outer_atoms_move_out_from_slab_middle_A": [{"Se": 0.17, "Cd": -0.5, "Mg": -0.45}, {"Se": {"least": 0.12, "greatest": 0.23}, "Cd": -0.45, "Mg": -0.48}]}, "ground_state": {"method": "r²SCAN+rVV10", "program": "dft", "energy_above_hull_meV_per_atom": 15, "magnetic_order": "none"}, "run_times": {"this_property": ["The learned potential PET-OMat, first guess at the structure, which DFT may not use (4 atoms): 8 s on 4 vCPUs (AMD EPYC).", "The learned potential PET-OMat, screening and relaxations of candidate slabs, 4 runs (at most 128 atoms): from 48 s (1 face) to 2.5 min (12 faces) on 16 vCPUs, summing to 5.0 min.", "r²SCAN+rVV10 relaxation in a fixed cell, 6 runs (cell with vacuum): from 40 s (28 atoms, 8 k-points, 4 steps) to 95 s (56 atoms, 4 k-points, 10 steps) on 16 vCPUs, summing to 5.9 min.", "r²SCAN+rVV10 single point, 13 runs (cell with vacuum): from 29 s (28 atoms, 9 k-points) to 3.9 min (32 atoms, 78 k-points) on 16 vCPUs (Intel Xeon), summing to 17 min.", "r²SCAN+rVV10 single point, 7 runs: from 14 s (4 atoms, 108 k-points) to 3.0 min (4 atoms, 1,872 k-points) on 4 vCPUs (Intel Xeon), summing to 6.1 min.", "r²SCAN+rVV10 single point with band energies, 3 runs (cell with vacuum): from 1.7 min (40 atoms, 9 k-points, bands at 20 k-points) to 6.8 min (56 atoms, 9 k-points, bands at 20 k-points) on 16 vCPUs (Intel Xeon), summing to 11 min.", "r²SCAN+rVV10 single point with band energies, 2 runs (4 atoms, bands at 1 k-point): 9 s (64 k-points) and 10 s (108 k-points) on 4 vCPUs (Intel Xeon).", "HSE06 single point, 4 runs: from 10 s (4 atoms, 108 k-points) to 1.8 min (40 atoms, 4 k-points, cell with vacuum) on 16 vCPUs (Intel Xeon), summing to 4.1 min.", "Together these used 12 vCPU-hours.", "These runs were for 5 cuts of its faces together."]}}